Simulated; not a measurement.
{"formula": "Ni2MnF6", "space_group": "P-31m", "property": "band gap and magnetic moments under pressure", "method": {"name": "r²SCAN+U (U = 2.4 eV on Ni and 1.7 eV on Mn), from cells of slightly less and more volume with the shape and atoms relaxed, at 0 K", "program": "dft", "known_error": "In our tests of r²SCAN on nine mostly stiff crystals without moments, the gap's dE/d ln V was on average 1.0 eV from the measured one and its dE/dP 7 meV per GPa, though a soft crystal's error per GPa can be many times that, and those tests say nothing of a magnet's slopes."}, "notes": ["The remaining notes are on the crystal's structure and ground state.", "In our tests on five chlorides and bromides, the gap in r²SCAN with a U was up to 1.5 eV too narrow. We have tested no fluoride, whose gap may be several eV too narrow.", "r²SCAN+U can choose the wrong magnetic order, or give one to a crystal that really has none."], "structure": {"cell": {"a": 5.129, "c": 4.606}, "sites": [["Ni", "2c", "1/3", "2/3", 0], ["Mn", "1b", 0, 0, 0.5], ["F", "6k", 0.3416, 0, 0.2353]], "relaxed_in": "r²SCAN+U (U = 2.4 eV on Ni and 1.7 eV on Mn)", "starting_structure": "a calculated one from the Alexandria database"}, "values": {"gap_slope_with_pressure_meV_per_GPa": -41.4, "gap_slope_with_log_volume_eV": 4.16, "least_direct_gap_slope_with_log_volume_eV": 4.15, "log_moment_slope_with_log_volume": 0.08, "hydrostatic_bulk_modulus_GPa": 100}, "ground_state": {"method": "r²SCAN+U", "program": "dft", "energy_above_hull_meV_per_atom": 7, "band_gap_eV": 3.83, "magnetic_order": "ferrimagnetic"}, "notes_on_the_results": {"notes": ["With 2% less and more volume (steps of 0.02 in ln V), and the shape and atoms relaxed, in the same magnetic order, the pressure changes by +2.08 and −1.94 GPa, which is a bulk modulus of 100 GPa. Each 1% of volume changes a by 0.21% and c by 0.58%.", "The r²SCAN+U gap changes by −82 meV when squeezed and by +84 meV when stretched, so dE/d ln V is 4.16 eV and dE/dP is −41.4 meV per GPa.", "The least direct gap changes by −82 meV when squeezed and by +85 meV when stretched, so its dE/d ln V is 4.15 eV and its dE/dP is −41.3 meV per GPa.", "The integral of the spin density's size, which is 0.97 μB per atom, changes by −0.16% when squeezed and by +0.16% when stretched, so d ln m/d ln V is 0.08. The net moment doesn't change."]}, "run_times": {"this_property": ["r²SCAN+U relaxation in a fixed cell, 5 runs (9 atoms, 8×8×8 k-mesh, spin-polarised): from 7 s (1 step) to 16 s (3 steps) on 16 vCPUs (AMD EPYC), summing to 57 s.", "r²SCAN+U single point with band energies, 3 runs (9 atoms, 8×8×8 k-mesh, bands at 52 k-points, spin-polarised): 7 to 9 s each on 16 vCPUs (AMD EPYC), summing to 23 s.", "Together these used 21 vCPU-minutes."]}}